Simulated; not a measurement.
{"formula": "K3BAs2", "space_group": "C2/c", "property": "point defect", "of": {"defect": "interstitial K"}, "method": {"name": "DD-RSH-CAM supercell at one k-point, with the atoms held where r²SCAN+rVV10 left them after a search in PBEsol, and corrected for its size", "program": "VASP 6.6.1, with our DFT code for the band gap and the permittivities, and pydefect 0.10.1 for the correction"}, "notes": ["Charges from +1 to −1 were calculated, in a supercell of 48 atoms whose images lie 10.5 Å apart. There, at one mean-value k-point, away from Γ, VASP relaxed seven defect structures with PBEsol, and then, with r²SCAN+rVV10, the best at each charge that the defect held. A relaxation stops, often at its first step in the second functional, once it is predicted to gain under 4 meV more in the first or 8 meV in the second, and that gain is counted. One that runs out of steps may have up to 50 meV left. The size correction (after Kumagai and Oba) uses a static permittivity of 6.6 to 11.4 by axis.", "Only its likeliest places were calculated, so a lower one may have been missed. Only the nearest neighbours are listed, so longer bonds may be left out.", "A shallow level's depth isn't the hybrid's own, since the model takes its mass and permittivity from the study in r²SCAN.", "The remaining notes are on the crystal's structure and ground state.", "The gap in r²SCAN+rVV10 is typically 20 to 30% too narrow, by our tests."], "caution": "Some of these results are doubtful; see the notes after them.", "values": {"host_band_gap_eV": 2.81, "stable_charges": [1, 0], "transition_levels": [{"charges": "+1/0", "above_valence_band_eV": 2.67, "below_conduction_band_eV": 0.14, "kind": "shallow donor"}]}, "structure": {"cell": {"a": 9.483, "b": 8.987, "c": 9.194, "beta": 111.88}, "sites": [["K", "4e", 0, 0.1475, 0.25], ["K", "8f", 0.2025, 0.4467, 0.982], ["B", "4e", 0, 0.7838, 0.25], ["As", "8f", 0.1324, 0.2214, 0.6424]], "relaxed_in": "r²SCAN+rVV10", "starting_structure": "a calculated one from the Materials Project"}, "ground_state": {"method": "r²SCAN+rVV10", "program": "our DFT code", "energy_above_hull_meV_per_atom": 0, "magnetic_order": "none"}, "notes_on_the_results": {"notes": ["VASP then ran DD-RSH-CAM on two of the defect's structures and on the perfect cell, with the atoms held. Those are the states that were stable in r²SCAN or might become so, and the hybrid hasn't tested any other charge. The valence-band top is the perfect cell's highest level, moved by r²SCAN's step from its k-point to the true top, and the gap of 2.8 eV is DD-RSH-CAM's by our DFT code. DD-RSH-CAM's share of exact exchange falls from 100% at short range to 23% at long range, which is the inverse of the crystal's electronic permittivity, and is half way between at 0.4 Å.", "As the Fermi level rises through the gap, the defect's charge goes from +1 to 0. (+1/0) is shallow: no deeper state of its electron was found, and a hydrogen-like model with a calculated band mass of 0.64 free-electron masses binds it by roughly 0.14 eV. No negative state was found to be stable in the gap.", "Counting from the valence-band top, the study from r²SCAN+rVV10's energies, in HSE06's gap of 2.1 eV, has (+1/0) shallow, about 0.14 eV from the conduction-band bottom by a hydrogen-like model.", "At a charge of +1, it has 4 K at 3.06 to 3.62 Å, 1 B at 3.15 Å and 4 As at 3.33 to 3.53 Å.", "In DD-RSH-CAM some of the charge is in a band at a charge of 0, so that state is left out.", "These further numbers aren't settled. A state at a charge of 0 isn't counted, since some of the charge is in a band. If it is counted, then by DD-RSH-CAM's own states, at +1 and 0, (+1/0) lies 0.29 eV below the conduction-band bottom. The energy of so spread an electron depends on the cell. At its one k-point, the perfect crystal's lowest empty level lies 0.27 eV above the conduction-band bottom, and the electron gains up to 0.36 eV by exchange with itself."], "on_the_method": {"known_error": "This sort of defect wasn't checked systematically, but donors' levels deeper than 0.1 eV were 0.4 eV from measured ones on average, and anion vacancies' 0.2 eV."}}, "run_times": {"this_property": ["Our DFT code, r²SCAN DFPT permittivity and Born charges with their ground state (12 atoms, 45 k-points, further k-points of its own for the field's response): 22 s on 16 vCPUs (AMD EPYC).", "Our DFT code, RPA@r²SCAN dielectric matrix at one q-point with its ground state (12 atoms, 2 k-points, 1,517 empty bands, 150 eV screening cutoff): 48 s on 16 vCPUs (AMD EPYC).", "Our DFT code, DD-RSH-CAM single point (12 atoms, 45 k-points): 2.9 min on 16 vCPUs (AMD EPYC).", "Our DFT code, DD-RSH-CAM's screened stand-in single point with band energies (12 atoms, 45 k-points, bands at 3 k-points): 3.6 min on 16 vCPUs (AMD EPYC).", "Our DFT code, r²SCAN single point, 2 runs (12 atoms): 8 s (32 k-points) and 21 s (128 k-points) on 4 vCPUs (AMD EPYC).", "Our DFT code, r²SCAN single point with band energies (12 atoms, 32 k-points, bands at 72 k-points): 10 s on 16 vCPUs (AMD EPYC).", "Our DFT code, r²SCAN single point with band energies, 2 runs (12 atoms, 32 k-points): 11 s (bands at 15 k-points) and 15 s (bands at 21 k-points) on 4 vCPUs (AMD EPYC).", "Our DFT code, HSE06 single point with band energies (12 atoms, 45 k-points, bands at 4 k-points): 2.8 min on 16 vCPUs (AMD EPYC).", "Our DFT code, r²SCAN single point with band energies (12 atoms, 75 k-points, bands at 4 k-points): 11 s on 4 vCPUs (AMD EPYC).", "Our DFT code, r²SCAN DFPT Γ-point phonons, permittivity and Born charges with their ground state (12 atoms, 45 k-points, further k-points of its own for the field's response): 36 s on 16 vCPUs (AMD EPYC).", "pydefect, finite-size charge corrections, 8 runs: 2 to 3 s each on 4 vCPUs (AMD EPYC), summing to 18 s.", "Its runs, timed or not, include those on the perfect crystal, and the semilocal search for the defect's structures."]}}